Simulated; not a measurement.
{"film": "amorphous In–Ga–Zn oxide (In:Ga:Zn = 3:1:2)", "defect": "one added H", "method": "Plane-wave PAW DFT in VASP 6.6.1, with the potentials In_d, Ga_d_GW, Zn, O and H, at 450 eV, in a periodic amorphous cell of about 72 metal atoms, made self-consistent at the one k-point (¼, ¼, ¼). Each run begins with a rough one in PBEsol, which in a charged cell gives a BRMIX warning, as it starts from neutral atoms. Every run is a single point at a structure that r²SCAN relaxed in our DFT code, in a cell that a learned potential had quenched. A defect's structure is a minimum from a search about one site. It needn't be the lowest there, nor its charge the stable one. The cell has one defect for about 100 O, and a uniform background cancels any charge. Its O are matched to the perfect film's by the least movement, which also names any vacant site, and a distance from the defect is from the nearest of that site and its H. r²SCAN and LAK are meta-GGAs, and HSE06 is a screened hybrid. A shift is a core electron's binding energy, as XPS sees it, less its element's mean in the perfect cell. An initial-state shift has no hole, and is that of the depth of r²SCAN's 1s level, for the metals too. A shift with the hole comes from the cost in total energy of taking an electron from one atom's O 1s, In 3d, Ga 2p or Zn 2p shell and out of the cell, while the valence electrons relax, without spin, and the atoms and the other core electrons are held. That cost less the 1s level's depth is set against its mean over eight O, or two atoms of that metal, drawn at random from the perfect cell, and the difference is added to the initial-state shift. A defect's cell is aligned with the perfect one on the levels of the half of the atoms that lie furthest from the defect. The atoms described are any hydroxyl's O, the nearest metal to any H on metal and, where electrons are trapped, the nearby metal or pair of metals whose spheres gain most s electrons in r²SCAN. Beside an H, those must also match the metals that hold the electrons in our DFT code. If that leaves no O or no metal, the most changed one is added, which is that within 4 Å whose 1s level the defect moves most, up or down. In, Ga and Zn count as bonded to O within 2.65, 2.35 and 2.5 Å, and to H within 2.45, 2.2 and 2.25, and H to O within 1.3.", "film's_making": "The film is modelled by 7 cubic, periodic and stoichiometric cells of 168 atoms, with no surface and no hydrogen of their own. A learned potential cooled each from a melt, at 10 K/ps from 1,900 to 700 K, at no pressure. 1 more of this film's cells was dropped for beginning to crystallise. r²SCAN relaxed the cells to zero pressure, though a cube keeps a shear stress of about 1 GPa, and aged them: it put a vacancy (neutral, and +2) or a proton at each O, or a hydride beside each metal atom, relaxed, undid that and relaxed again, and kept any form that was over 0.04 eV lower with no O–O or metal–metal bond. A wider search can still find lower ones. A sputtered or ALD film isn't made so, and its structure may differ.", "known_errors": "An initial-state shift can have the wrong sign beside a defect: in our first 450 or so defects, r²SCAN's hole added 0.4 to 1.0 eV at a hydroxyl, and took 0.3 to 1.0 eV from a metal with trapped electrons, 0.2 ± 0.1 from a hydride's metal and 0.1 ± 0.2 from an O beside a vacancy. Beside a charged defect that was alone, with no free carriers, the shifts would be roughly 0.2 eV higher for each positive charge and lower for each negative one, which can be 100% of them, and that isn't added. The few drawn atoms leave the zero of the shifts with a hole unsure by about 0.04 eV, or 8% of a shift of 0.5 eV. In five defects' cells, a cutoff of 600 eV or four k-points moved r²SCAN's shifts by at most 0.01 eV, or 2% of their mean size. Between gases, such shifts were within about 5% of those of PySCF with all electrons, though each metal had only two or three gases. No larger cell was tried, and no second code has repeated a film.", "lab_check": "Against hydroxyls' measured O 1s shifts in eight crystalline hydroxides and oxyhydroxides, r²SCAN's were 14% (0.16 eV) off on average, mostly too small, which passes our bar of 25%. LAK's and HSE06's were 12% off. In amorphous InGaZnO₄, ZnGa₂O₄ and ZnAl₂O₄, seven separations of O 1s from a metal's line, less the same in that metal's own oxide, were 92% (0.23 eV) off in r²SCAN, which misses that bar, though the sources themselves scatter by 0.1 to 0.3 eV. The shifts of metal–metal bonds in GaSe and InSe had the right sign and were 33% too small, but are too few for a test. No shift at a vacancy or a hydride was checked.", "series": "XPS shifts: added H atoms in amorphous In–Ga–Zn oxide (In:Ga:Zn = 3:1:2)", "cell": {"name": "cell 3, site 82", "atoms_with_no_defect": "In36 Ga12 Zn24 O96", "side_Å": 13.04, "film's_density_g/cm³": 6.19}, "charge": "+1", "hydrogen_is": "a hydroxyl", "atoms_within_4_Å_of_the_defect_or_described_below,_by_their_numbers_in_this_cell,_xyz_in_Å": "H 168: 0.00 0.00 0.00; O 100: 0.15 -0.87 0.45; O 125: 0.48 1.34 -0.96; In 26: 2.25 -0.72 0.25; In 11: -1.11 -2.26 -0.57; In 15: -1.36 1.54 -1.83; O 93: -1.70 -0.89 -2.02; O 97: 2.17 1.00 1.49; In 35: 0.99 2.61 0.63; O 103: -2.46 1.61 0.09; O 144: -2.59 -1.58 0.79; O 82: 2.82 -0.10 -1.58; In 20: -1.32 -1.83 2.52; In 18: 1.67 1.11 -2.80; Zn 57: 1.46 0.42 3.20; Zn 61: -3.58 -0.05 0.17; O 116: -0.40 -3.38 1.27; O 138: 0.53 -1.23 3.42; O 92: -2.24 0.10 3.02; O 164: -0.28 3.00 2.31; O 152: 0.24 -3.10 -2.20; O 76: 2.49 -2.94 -0.50", "atoms": [{"line": "O 1s of atom 100", "is": "a hydroxyl's O", "neighbours_(and_how_many_O_each_metal_has)": "In at 2.11 Å (5 O), In at 2.14 Å (6 O); H at 0.988 Å", "from_the_defect_Å": 0.99, "in_the_perfect_film": "In at 2.05 Å (5 O), In at 2.08 Å (5 O), In at 2.31 Å (6 O), In at 2.56 Å (6 O)", "moved_from_there_Å": 1.13, "initial-state_shift_in_r²SCAN_eV": 0.44, "of_which_the_change_from_the_perfect_film_eV": 0.41, "shift_with_the_hole_eV": {"r²SCAN": 1.07, "LAK": 1.23, "HSE06": 1.08}}, {"line": "In 3d of atom 11", "is": "the most changed metal within 4 Å", "neighbours": "O at 2.08, 2.09, 2.12, 2.14, 2.26 and 2.27 Å; nearest metal In at 3.13 Å", "from_the_defect_Å": 2.58, "in_the_perfect_film": "O at 2.02, 2.05, 2.06, 2.10 and 2.31 Å; nearest metal In at 3.13 Å", "moved_from_there_Å": 0.11, "initial-state_shift_in_r²SCAN_eV": -0.43, "of_which_the_change_from_the_perfect_film_eV": -0.23, "shift_with_the_hole_eV": {"r²SCAN": -0.36, "LAK": -0.36, "HSE06": -0.35}}], "other_atoms_within_4_Å": {"columns": "the atom (and its neighbours), its distance from the defect in Å, its initial-state shift in r²SCAN, and the change in that from the perfect film, in eV", "rows": ["O 125 (In3) 1.72 -0.05 -0.07", "In 26 (5 O) 2.37 -0.06 0.09", "In 15 (6 O) 2.75 0.17 -0.09", "O 93 (In4) 2.78 -0.25 -0.32", "O 97 (In2Zn) 2.81 -0.31 -0.04", "In 35 (5 O) 2.86 0.17 -0.03", "O 103 (In3Zn) 2.94 0.20 -0.06", "O 144 (In2Zn2) 3.14 -0.06 -0.25", "O 82 (In3) 3.24 -0.22 0.02", "In 20 (5 O, was 6 O) 3.38 0.21 0.01", "In 18 (6 O) 3.45 0.02 -0.04", "Zn 57 (4 O) 3.54 0.14 -0.05", "Zn 61 (4 O) 3.58 0.61 -0.06", "O 116 (In4) 3.64 0.00 0.26", "O 138 (In3Zn) 3.67 0.19 0.04", "O 92 (In2GaZn) 3.76 0.36 -0.03", "O 164 (In3Zn) 3.80 0.02 -0.10", "O 152 (In2GaZn) 3.81 0.57 -0.05", "O 76 (In2GaZn) 3.88 0.60 0.49"]}, "initial-state_shifts_in_r²SCAN_of_the_cell's_95_O_other_than_a_hydroxyl's": {"mean_change_from_the_perfect_film_of_the_12_within_4_Å_eV": -0.01, "greatest_eV": {"here": 0.94, "at_the_same_sites_in_the_perfect_film": 0.95}, "number_over_+0.8_eV": {"here": 2, "at_the_same_sites_in_the_perfect_film": 2}}, "rough_addition_to_the_shifts_beside_the_defect_if_it_were_alone,_with_no_background_or_free_carriers,_as_a_point_charge_in_the_film's_calculated_static_permittivity_eV": 0.18, "mean_seconds_for_one_hole_on_16_vCPUs,_with_the_last_two_starting_from_r²SCAN's_orbitals": {"the start in PBEsol": 246, "r²SCAN": 468, "LAK": 456, "HSE06": 2458}, "run_times": ["r²SCAN ground state, with core levels and field gradients, in VASP, 2 runs (168 to 169 atoms): 530 to 662 s each on 16 vCPUs (AMD EPYC, Intel Xeon).", "single points with a core hole in r²SCAN, then LAK, then HSE06, in VASP, 2 runs (169 atoms): 3,557 to 3,700 s each on 16 vCPUs (AMD EPYC, Intel Xeon).", "LAK ground state, with core levels and field gradients, in VASP (169 atoms): 770 s on 16 vCPUs (AMD EPYC).", "HSE06 ground state, with core levels and field gradients, in VASP (169 atoms): 2,944 s on 16 vCPUs (AMD EPYC)."]}